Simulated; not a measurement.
{"formula": "Li4FePtO6", "space_group": "C2", "property": "band gap", "method": {"name": "HSE06, without phonons or spin–orbit coupling", "program": "dft", "known_error": "In our tests on 44 magnetic insulators of 3d metals, HSE06 missed the measured gap, mostly an edge of absorption, by 0.7 eV on average, and was usually too wide."}, "notes": ["The least direct gap is taken within one spin.", "HSE06's band edges were sought on its k-mesh, at points where the ground state's bands lie at or near their edges, and where its own levels pointed to a narrower gap. So a place that symmetry doesn't fix is usually taken from those bands, and is only rough.", "HSE06 with spin–orbit coupling isn't set up here for magnets.", "Spin–orbit coupling, which is left out, may change this gap.", "Coordinates of k are in the reciprocal axes of the conventional cell.", "The remaining notes are on the crystal's structure and ground state.", "r²SCAN+U can choose the wrong magnetic order, or give one to a crystal that really has none."], "caution": "Some of these results are doubtful; see the notes after them.", "values": {"band_gap_eV": 0.34, "gap_type": "indirect", "valence_top_at": "near k = (0.52, 0, −0.52)", "conduction_bottom_at": "near k = (0.37, 0, −0.37)", "least_direct_gap_eV": 0.42, "least_direct_gap_at": "near k = (0.44, 0, −0.44)", "band_gap_with_spin_orbit_eV": null, "sizes_of_the_largest_moments_within_atomic_spheres_μB": {"Fe": 3.65, "O": 0.13}}, "structure": {"cell": {"a": 5.093, "b": 8.829, "c": 5.061, "beta": 109.78}, "sites": [["Li", "2a", 0, 0, 0], ["Li", "2a", 0, 0.322, 0], ["Li", "2a", 0, 0.6632, 0], ["Li", "2b", 0, 0.1615, 0.5], ["Fe", "2b", 0, 0.4931, 0.5], ["Pt", "2b", 0, 0.8274, 0.5], ["O", "4c", 0.2299, 0.6606, 0.7349], ["O", "4c", 0.2453, 0.487, 0.2698], ["O", "4c", 0.2478, 0.8356, 0.2646]], "relaxed_in": "r²SCAN+U (U = 2.5 eV on Fe)", "starting_structure": "a calculated one from the Open Quantum Materials Database"}, "ground_state": {"method": "r²SCAN+U", "program": "dft", "energy_above_hull_meV_per_atom": 5, "band_gap_eV": 0.0, "band_gap_with_spin_orbit_eV": 0.0, "magnetic_order": "ferromagnetic"}, "notes_on_the_results": {"notes": ["At their nearest, the two edges' k-points lie 0.22 Å⁻¹ apart.", "Both edges belong to the majority spin.", "HSE06 can hold up moments and open a false gap in a compound of a 4d or 5d metal that is really a metal, as many ruthenates and molybdates are.", "The remaining notes are on the crystal's structure and ground state.", "The ground state's Fermi level lies about 0.3 eV below a gap of about 1.8 eV, with 1 hole between them for every 12 atoms.", "The crystal comes out as a metal with its U, which suits insulators: a U favours moments, and an order of charges or orbitals that would open a gap can be missed."]}, "run_times": {"this_property": ["HSE06 single point with band energies, 3 runs (12 atoms, 135 k-points, spin-polarised): from 40 s (bands at 17 k-points) to 86 s (bands at 10 k-points) on 16 vCPUs, summing to 2.8 min.", "PBEsol+U single point, 6 runs (12 atoms, 3×3×3 k-mesh, spin-polarised): 10 to 12 s each on 4 vCPUs (Intel Xeon), summing to 66 s.", "PBEsol+U search for the lowest filling of the orbitals (12 atoms, 3×3×3 k-mesh, spin-polarised, light settings): 7 s on 4 vCPUs (Intel Xeon).", "Together these used 50 vCPU-minutes."]}}